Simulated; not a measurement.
{"formula": "CsYMnTe3", "space_group": "Cmcm", "property": "magnetic ordering temperature, exchange couplings and magnons", "method": {"name": "r²SCAN linear response, with a classical Monte Carlo", "program": "The DFT code and UppASD 6.0.2", "known_error": "On insulators it came within a fifth of the measured ordering temperature for 10 of 16 in our first test, but within a quarter for only 3 of 11 in a second, where it gave 0.5 to 5 times the measured one."}, "notes": ["The spins are turned slightly, with all the electrons free to relax, and the energy is mapped on E = −Σ J e·e over pairs of unit vectors, so a positive J favours parallel spins.", "The response is on a k-mesh of 24 points, with 252 empty bands and a smearing of 0.05 eV.", "The Curie–Weiss temperature is much rougher than an ordering temperature, and can have the wrong sign where couplings compete.", "A coupling's neighbours are the number of such pairs that an atom of its first site has, on average.", "With the same couplings, quantum spins S would have mean-field and Curie–Weiss temperatures (S + 1)/S times as large as these classical ones.", "For Cr, Mn, Fe and Ni, r²SCAN's couplings are about 1.1 to 1.7 times too strong (judging by Alaei et al., arXiv:2504.15764). Classical spins order too low, which partly hides that in the temperature.", "The values leave out spin–orbit coupling.", "The remaining notes are on the crystal's structure and ground state.", "Without a U, the gap in r²SCAN+rVV10 of a compound with moments on an open d shell can be several times too narrow.", "With spin–orbit coupling a gap in r²SCAN+rVV10 is usually too narrow, so it needn't be nearer the real one than the gap without.", "r²SCAN+rVV10 can choose the wrong magnetic order, or give one to a crystal that really has none."], "caution": "Some of these results are doubtful; see the notes after them.", "values": {"neel_temperature_K": 94, "mean_field_temperature_K": 192, "curie_weiss_temperature_K": -230, "model_keeps_the_order": true, "magnon_bandwidth_meV": 23, "fastest_magnon_speed_km_per_s": 15, "mean_spins_with_what_they_induce_μB": {"Mn": 4.9}, "chief_couplings": [{"pair": "Mn–Mn", "distance_Å": 4.43, "neighbours": 2, "spins": "opposed", "J_meV": -14.3}, {"pair": "Mn–Mn", "distance_Å": 6.0, "neighbours": 2, "spins": "parallel", "J_meV": -2.6}, {"pair": "Mn–Mn", "distance_Å": 7.46, "neighbours": 4, "spins": "opposed", "J_meV": -6.5}, {"pair": "Mn–Mn", "distance_Å": 9.41, "neighbours": 4, "spins": "half opposed", "J_meV": -0.15}]}, "structure": {"cell": {"a": 4.428, "b": 16.717, "c": 11.709}, "sites": [["Cs", "4c", 0, 0.2564, 0.25], ["Y", "4a", 0, 0, 0], ["Mn", "4c", 0, 0.5398, 0.25], ["Te", "4c", 0, 0.9417, 0.25], ["Te", "8f", 0, 0.3762, 0.5539]], "relaxed_in": "r²SCAN+rVV10", "starting_structure": "a calculated one, made by putting other elements into a structure from the Materials Project or the Crystallography Open Database and relaxing it with the learned potential PET-OMat"}, "ground_state": {"method": "r²SCAN+rVV10", "program": "dft", "energy_above_hull_meV_per_atom": 0, "magnetic_order": "antiferromagnetic"}, "notes_on_the_results": {"notes": ["In this calculation it is an insulator.", "All of one atom's couplings add up to: Mn +49.6 meV. In such a sum each counts as positive where it favours this order. The model fades them out between 7 and 14 Å, and each sum is of the faded ones, though the chief couplings are given whole. In the model, parallel spins lie 55 meV per spin above this order, with the structure held.", "In the model this order is stable against every small turn, so no spiral, canting or other order lies lower.", "In one direction its order has next to no stiffness, since its layers or chains are hardly coupled or since couplings cancel, and a lone layer or chain of such spins never quite orders. So the Monte Carlo's figure is only an estimate: the temperature at which the order spreads across the finite sample that was simulated, or across one of its layers. Whether and where the real crystal orders would depend on its anisotropy and on quantum fluctuations, which are left out.", "The magnons are from linear spin-wave theory without anisotropy. The long waves' speed in the slowest direction couldn't be settled.", "The remaining notes are on the crystal's structure and ground state.", "The ground state's band edges weren't searched for again with spin–orbit coupling, so its gap with that may be too wide."]}, "run_times": {"this_property": ["r²SCAN single point (24 atoms, 20 k-points, spin-polarised, light settings): 18 s on 16 vCPUs (Intel Xeon).", "r²SCAN single point with exchange couplings (24 atoms, 24 k-points, spin-polarised): 5.5 min on 32 vCPUs (Intel Xeon).", "UppASD, classical Heisenberg Monte Carlo temperature scan with the model's ground state and spin waves (4 spins and 100 couplings per cell, supercells of some thousands of spins): 69 s on 16 vCPUs (AMD EPYC).", "Together these used 3.3 vCPU-hours."]}}